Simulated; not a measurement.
{"formula": "KMnSnCl5", "space_group": "C2/c", "property": "magnetic ground state among collinear orders", "method": {"name": "r²SCAN+U+rVV10 (U = 1.7 eV on Mn)", "program": "dft", "known_error": "On oxides and halides with a U in our tests, it told rightly whether a magnet has a net moment or is an antiferromagnet in 158 of 184, missed measured ordered moments by 0.3 μB on average, and gave an order to 10 of 11 that really have none. Its competing phases and elements may have used any of our builds. Put on one zero, their energies agreed within 0.13 meV per atom in nine of ten, but about one magnetic run in fifty ended in another state."}, "notes": ["The moments are spins alone, and a site's is that within a sphere whose radius is about 0.4 of its atom's shortest bond.", "The values with spin–orbit coupling rest on a further run, with no atom moved and the spins started along c. All the others leave it out.", "In our tests on five chlorides and bromides, the gap in r²SCAN with a U was up to 1.5 eV too narrow."], "caution": "Some of these results are doubtful; see the notes after them.", "values": {"magnetic_order": "antiferromagnetic", "kind_of_order_is_decided_in_this_method": true, "net_moment_μB_per_formula_unit": 0.0, "site_moments_μB": {"Mn": [4.33, -4.33]}, "with_spin_orbit": {"sizes_of_spin_moments_μB": {"Mn": 4.33}}, "without_it_on_the_same_k_points": {"sizes_of_spin_moments_μB": {"Mn": 4.33}}, "list_of_orders": [{"order": "spins opposed in half of the Mn–Mn pairs at 5.40 Å and none at 6.57 Å", "energy_meV_per_magnetic_atom": -1.1}, {"order": "the ground state's order (spins opposed in all of the Mn–Mn pairs at 5.40 Å and all at 6.57 Å)", "energy_meV_per_magnetic_atom": -1.1}, {"order": "spins opposed in none of the Mn–Mn pairs at 5.40 Å and all at 6.57 Å", "energy_meV_per_magnetic_atom": -1.1}, {"order": "spins opposed in all of the Mn–Mn pairs at 5.40 Å and half at 6.57 Å", "energy_meV_per_magnetic_atom": -0.8}, {"order": "parallel spins", "energy_meV_per_magnetic_atom": 0}]}, "structure": {"cell": {"a": 8.874, "b": 12.182, "c": 9.656, "beta": 112.6}, "sites": [["K", "4e", 0, 0.3548, 0.25], ["Mn", "4e", 0, 0.6828, 0.25], ["Sn", "4a", 0, 0, 0], ["Cl", "4e", 0, 0.1042, 0.25], ["Cl", "8f", 0.1335, 0.2073, 0.6305], ["Cl", "8f", 0.1695, 0.4338, 0.947]], "relaxed_in": "r²SCAN+U+rVV10 (U = 1.7 eV on Mn)", "starting_structure": "a calculated one from the Alexandria database"}, "ground_state": {"method": "r²SCAN+U+rVV10", "program": "dft", "energy_above_hull_meV_per_atom": 83}, "notes_on_the_results": {"notes": ["By their coarse meshes of k-points, the list's energies can be several meV off.", "Spins are opposed in all of the Mn–Mn pairs at 5.40 Å and in all at 6.57 Å. The spins form alternating (001) layers, 4.5 Å apart.", "This is the lowest state found from nine collinear starts. The list's distances and energies, per Mn, are from rougher runs with fewer k-points, on the structure relaxed from parallel spins. With the full k-points, and relaxed only where that promised a gain, this state lies 1.1 meV per Mn below parallel spins. Relaxing this order promised next to no gain, so its structure is the one to which the parallel start relaxed. The list leaves out further states, from −0.8 up."]}}